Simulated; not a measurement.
{"formula": "TlAgSrF6", "space_group": "P4_2nm", "property": "spin–orbit splittings at the band edges", "method": {"name": "r²SCAN with spin–orbit coupling", "program": "dft", "known_error": "In our tests on 11 semiconductors with no atom heavier than tellurium, r²SCAN's split-off energies were typically 5% under the measured ones (in Carrier and Wei, arXiv:cond-mat/0403409), while its gaps are usually too narrow, and its spin splittings have had only one test against measurement (Sakano et al., arXiv:1205.3005)."}, "notes": ["The bands, and so the gap, were made self-consistent with spin–orbit coupling, with no atom moved.", "The remaining notes are on the crystal's structure and ground state.", "r²SCAN puts Cu's and Ag's filled d levels too high, so such a compound's gap is typically 1 to 2 eV too narrow, and can close."], "structure": {"cell": {"a": 5.354, "c": 11.09}, "sites": [["Tl", "2a", 0, 0, 0], ["Ag", "2a", 0, 0, 0.3352], ["Sr", "2a", 0, 0, 0.667], ["F", "4c", 0.1853, 0.1853, 0.8485], ["F", "4c", 0.186, 0.186, 0.1502], ["F", "4c", 0.2136, 0.2136, 0.5049]], "relaxed_in": "r²SCAN", "starting_structure": "a calculated one from the Alexandria database"}, "values": {"r²SCAN_gap_without_the_coupling_eV": 1.4, "r²SCAN_gap_with_the_coupling_eV": 1.34, "valence_top_at": "X", "conduction_bottom_at": "Γ", "valence_spin_splitting_meV": 0, "valence_spin_splitting_coefficient_α_eV_Å": "under 0.05", "conduction_spin_splitting_meV": 0, "conduction_spin_splitting_coefficient_α_eV_Å": "under 0.05"}, "ground_state": {"method": "r²SCAN", "program": "dft", "energy_above_hull_meV_per_atom": 80, "magnetic_order": "none"}, "notes_on_the_results": {"notes": ["Without the coupling, neither edge is a threefold level that lies clear of the other bands, so no split-off energy is given.", "Spins at the valence edge: the band's two branches lie within 1 meV of each other. Near X they have no splitting that is linear in k, or one with a coefficient under 0.05 eV Å. The fit gives about 0.024, which is too small to be resolved here.", "Spins at the conduction edge: the band's two branches lie within 1 meV of each other. Near Γ they have no splitting that is linear in k, or one with a coefficient under 0.05 eV Å. The fit gives about 0.007, which is too small to be resolved here."]}, "run_times": {"this_property": ["r²SCAN+SOC single point with band energies (18 atoms, 32 k-points, with a search for the band edges over many further k-points): 1.8 min on 16 vCPUs (Intel Xeon)."]}}